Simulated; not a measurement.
{"material": "amorphous In₆₈Sn₃₂ oxide", "nominal_atomic_percent": {"In": 25.56, "O": 62.41, "Sn": 12.03}, "how_its_cells_were_made": "The learned potential PET-MAD-S 1.6 cooled 6 melts of about 100 atoms (starting temperature 3600 to 4000 K) at 79 to 260 K/ps, with its pressure corrected to DFT's, to 45% of their starting temperature, and then to 300 K in a few ps. VASP, in r²SCAN+rVV10 without spin, then relaxed each glass's atoms and volume at 0 K. Springs kept the hot anions from pairing. So fast a quench leaves more disorder than a real glass has, and the composition may really crystallise or unmix.", "cell": "Number 6 of 6. One cell's values scatter about the glass's.", "atoms_in_the_cell": {"In": 26, "O": 63, "Sn": 12}, "structure": {"method": "A learned potential's quench, last relaxed in r²SCAN+rVV10 by our DFT code.", "cubic_cell_side_angstrom": 11.004, "positions_angstrom": {"In": [[1.75, 7.56, 5.87], [5.9, 1.98, 5.24], [7.65, 8.33, 3.58], [3.49, 0.98, 2.57], [3.4, 8.6, 8.62], [4.97, 6.58, 3.43], [0.75, 2.71, 9.64], [0.4, 5.85, 3.24], [2.42, 7.51, 1.04], [5.13, 9.34, 0.31], [7.7, 5.57, 6.02], [1.04, 10.37, 7.23], [3.4, 4.53, 5.83], [9.51, 0.23, 9.14], [0.8, 9.68, 3.34], [5.27, 5.97, 0.17], [0.25, 5.06, 6.98], [4.35, 9.8, 4.87], [3.05, 5.02, 8.89], [2.92, 4.12, 2.49], [1.82, 10.75, 10.95], [9.14, 10.22, 1.03], [10.61, 2.24, 1.82], [7.58, 7.86, 8.87], [4.55, 2.11, 10.58], [9.25, 0.73, 4.55]], "O": [[5.15, 1.4, 8.69], [8.93, 8.39, 1.92], [9.41, 6.57, 10.17], [5.33, 0.37, 3.62], [0.34, 10.28, 9.5], [3.46, 8.63, 6.36], [4.25, 2.67, 6.19], [8.47, 7.28, 5.23], [0.24, 0.91, 3.5], [6.99, 6.11, 7.95], [9.97, 10.54, 7.11], [1.95, 0.89, 6.14], [7.32, 4.9, 0.54], [6.93, 3.5, 6.66], [4.59, 5.0, 7.46], [2.2, 5.92, 7.11], [8.9, 9.73, 4.48], [1.31, 8.34, 7.99], [9.65, 7.63, 7.8], [0.23, 6.27, 5.23], [0.9, 4.83, 9.23], [3.19, 5.62, 4.09], [7.9, 3.5, 9.13], [9.32, 4.51, 6.89], [6.73, 7.5, 10.79], [0.63, 3.68, 3.16], [9.26, 1.2, 0.08], [6.32, 2.62, 3.29], [5.67, 8.35, 4.2], [4.99, 4.2, 9.99], [1.79, 5.41, 1.19], [8.6, 0.64, 2.58], [2.77, 2.73, 8.95], [0.44, 9.17, 5.39], [3.57, 2.65, 1.28], [5.45, 9.37, 9.13], [0.8, 7.38, 10.71], [1.14, 1.65, 0.39], [8.95, 9.29, 10.0], [10.36, 2.03, 8.33], [6.51, 2.07, 0.51], [2.82, 10.24, 3.48], [10.3, 3.63, 0.01], [10.01, 5.85, 1.71], [6.31, 5.1, 4.5], [2.76, 10.79, 8.5], [6.81, 10.16, 1.26], [7.44, 9.24, 7.26], [1.45, 7.68, 2.92], [0.29, 10.06, 1.36], [8.62, 3.28, 2.08], [2.88, 2.49, 3.9], [10.12, 2.29, 5.54], [2.99, 9.06, 10.73], [7.2, 6.49, 2.55], [7.76, 1.0, 8.44], [4.48, 7.59, 1.52], [3.73, 6.73, 9.85], [1.52, 3.61, 6.2], [4.99, 4.94, 2.03], [4.08, 0.21, 0.64], [5.0, 0.12, 6.41], [7.7, 1.18, 5.85]], "Sn": [[6.3, 10.8, 7.92], [8.73, 2.55, 7.17], [6.94, 4.4, 2.63], [1.06, 2.28, 4.82], [10.72, 8.31, 9.36], [0.05, 5.52, 10.99], [6.2, 4.3, 8.37], [3.46, 1.38, 7.48], [6.68, 0.94, 2.17], [8.25, 3.06, 0.03], [8.35, 6.77, 0.88], [9.3, 8.85, 6.23]]}}, "density": {"method": "The volume that VASP's r²SCAN+rVV10 gave after the learned potential's quench.", "known_error": "It was 4% from the measured density (root mean square) in 45 oxide glasses and dense films.", "g_per_cm3": 6.75}, "thermal_conductivity": {"method": "Calculated by the harmonic theory of Allen and Feldman, in r²SCAN+rVV10 without spin, by our plane-wave PAW DFT code. That relaxed the cell's atoms again at its volume, to 0.003 eV/Å, and found its force constants by perturbation theory, at 500 eV and Γ. They were interpolated to 4×4×4 wavevectors, with the long-ranged forces of the Born charges. A mode's diffusivity sums its couplings to the others by the heat flux, and we gave that sum's delta function a Gaussian's standard deviation of 1 meV, which is four spacings of the lower half of the modes. The modes have Bose–Einstein statistics, and the structure is frozen at every temperature. Anharmonicity, the long free paths of sound waves, any electrons' heat and a film's interfaces are left out.", "known_error": "It usually reads low, and it failed its check on films. For about 55 bulk oxide glasses at room temperature, it gave a median 0.8 of the measured value, and 0.65 to 1.1 for eight in ten. About a quarter of those were measured as diffusivities, which we multiplied by our own heat capacities. For 19 oxide and nitride films the median was 0.8 too, but that range was 0.5 to 1.6, and it predicted the changes between one laboratory's films no better than assuming none. In–Zn and In–Ga–Zn oxides read 0.45 to 0.75, and no oxide of Hf or Zr could be checked. Other temperatures are nearly unchecked, and the cold values can be much lower still, as Si₃N₄'s was at 100 K.", "at_300_k_w_per_m_k": 0.79, "along_x_y_and_z_at_300_k_w_per_m_k": [0.79, 0.836, 0.743], "by_temperature_w_per_m_k": {"100 K": 0.434, "150 K": 0.575, "200 K": 0.674, "250 K": 0.742, "300 K": 0.79, "400 K": 0.847, "500 K": 0.878, "600 K": 0.896}}, "dielectric_response": {"method": "Perturbation theory in r²SCAN+rVV10 by our DFT code, on a shifted 2×2×2 mesh, with the ions' part from the harmonic modes at Γ. One soft mode can dominate that part in a cell.", "known_error": "These weren't themselves checked against measurements. In 356 oxide cells both constants were a median 2% above those of a method in VASP, whose static constant erred by about 25% against measured oxides. That one was 1.6 to 1.8 times too high for five of nine films with much La or Zr, and only 0.4 to 0.6 of the four highest measured constants, those of Nb₂O₅, SrTa₂O₆, LaLuO₃ and a bismuth borate.", "electronic_dielectric_constant": 4.45, "static_dielectric_constant": 15.6, "mean_born_charges_e": {"In": 3.3, "O": -2.13, "Sn": 4.04}}, "notes_on_the_results": {"remarks": ["3 of the 6 melts showed Bragg peaks at first, and ended amorphous only when cooled again, faster."]}, "run_times": ["r²SCAN+rVV10 relaxation, perturbation theory with a field and Allen–Feldman sums in our DFT code (101 atoms): 642 s on 16 vCPUs (AMD EPYC)."]}